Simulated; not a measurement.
{"formula": "SrCaGe3", "space_group": "Cmcm", "property": "optical response and colour of a metal", "method": {"name": "r²SCAN", "program": "dft", "known_error": "In our tests on 21 metals, its reflectance near 633 nm missed the measured one by 4 percentage points in the median, but by 19 to 28 in copper, TiN and AuAl₂, and in an earlier test by 38 in VN."}, "notes": ["The spectrum is that of independent particles, without local fields or spin–orbit coupling. The free electrons' damping isn't calculated, but taken as 0.1 eV. The transitions between bands are smeared by 0.1 eV, and their lifetimes, which would smooth peaks and dips, are left out.", "A reflectance is a flat surface's at normal incidence, and the colour is that of its mirror reflection in daylight. They and ε are means over polarisations. The film is free-standing and has that mean ε, and the sunlight is AM1.5G. The sphere is far smaller than the wavelength, and a value for a range is a mean over photon energy. The dip is the lowest clear local minimum from 390 to 750 nm, and its place is only rough.", "The lowest plasmon is taken as the first energy at which ε₁ rises through zero with an ε₂ under 2, or under 5 if that zero is sharp. The strongest peak of energy loss can lie far higher. Over 8 eV ε₁ often grazes zero, so the plasmon can be many eV wide, and another zero could have counted. Its energy hasn't been tested against measurement."], "values": {"unscreened_plasma_energy_of_free_electrons_eV": 3.4, "least_unscreened_plasma_energy_over_polarisations_eV": 2.34, "polarisation_of_plasmon_and_onset": "along c", "lowest_plasmon_eV": 13.11, "interband_onset_eV": null, "reflectance_percent": {"450 nm": 40, "550 nm": 43, "633 nm": 44, "650 nm": 43}, "permittivity_at_633_nm": {"ε1": 0.68, "ε2": 20}, "dip_in_reflectance": {"wavelength_nm": 480, "reflectance_percent": 39}, "interband_ε2": {"0.5 eV": 17, "0.75 eV": 19, "1 eV": 16, "1.25 eV": 18, "1.5 eV": 15, "2 eV": 18, "3 eV": 13, "5 eV": 6.7}, "colour_CIELAB": {"L*": 71, "a*": 1, "b*": 3, "C*": 4}, "sunlight_absorbed_by_an_opaque_piece_percent": 53, "daylight_through_a_10_nm_film_percent": 35, "width_of_hyperbolic_range_eV": 0.04, "absorption_of_a_small_sphere_in_water_um2_per_um3": {"400 to 700 nm": 13, "700 to 1350 nm": 10}, "mean_interband_ε2_from_800_to_2500_nm": 17}, "structure": {"cell": {"a": 4.564, "b": 27.65, "c": 4.047}, "sites": [["Sr", "4c", 0, 0.0767, 0.25], ["Ca", "4c", 0, 0.7959, 0.25], ["Ge", "4c", 0, 0.3724, 0.25], ["Ge", "4c", 0, 0.4736, 0.25], ["Ge", "4c", 0, 0.6842, 0.25]], "relaxed_in": "r²SCAN", "starting_structure": "a calculated one from the Alexandria database"}, "ground_state": {"method": "r²SCAN", "program": "dft", "energy_above_hull_meV_per_atom": 46, "magnetic_order": "none"}, "notes_on_the_results": {"notes": ["The free electrons' plasma energy is 3.40 eV (3.4 along a, 2.3 along b and 4.2 along c). The plasmon is given for light polarised along c, where the crystal conducts best. That polarisation's ε₁ first rises through zero at 0.94 eV, but with an ε₂ of 9.0 that is too damped to count as a plasmon. The lowest zero that is sharp, or has little loss, is the plasmon at 13.11 eV.", "Up to 8 eV, the mean ε₂ of the transitions between bands has local peaks of 20 at 1.9 eV and 13 at 3.2 eV. For light polarised along c, the ε₂ of the transitions between bands is already over 1 at 0.3 eV, the lowest energy that is looked at, so no onset is given. A clear window, in which it stays under 1 just above the plasmon, is looked for only where the plasmon lies under 5 eV.", "At 633 nm, by axis, ε is 4.0 + 2.7i along a, −9.0 + 38i along b and 7.0 + 18i along c. Depending on the polarisation, it reflects 16% along a, 68% along b and 47% along c, a contrast of 52 points.", "Between 0.5 and 5 eV, a small sphere of it in water absorbs with its most prominent peak at 1.25 eV, where its cross-section for each volume is 13 μm² per μm³ and ε is −2.4 + 4.1i for the polarisation that absorbs most. By 5 eV that cross-section has risen further, to 76. The sphere's plasmon needs ε₁ near −3.5 and a small ε₂.", "From 1.90 eV to 5.25 eV, ε₁ is negative for one polarisation and positive for another, and that is the widest of several such stretches. But to count as hyperbolic it has to be larger in size than ε₂ in both, and no such range is 0.05 eV wide. Within that stretch it comes nearest at 2.16 eV, where ε is 5.6 + 2.8i along a, −13 + 18i along b and 6.3 + 15i along c."]}, "run_times": {"this_property": ["r²SCAN single point with independent-particle optics (10 atoms, 224 k-points, 112-point k-mesh for the optics, 155 bands, k·p interpolation between the k-points): 2.1 min on 4 vCPUs (AMD EPYC)."]}}